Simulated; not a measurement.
{"formula": "La2MnCrO6", "space_group": "P2_1/c", "property": "a calculation that gave no result", "of": {"calculation": "magnetocrystalline anisotropy", "settings": {"functional": "r2SCAN", "self-consistent": false}}, "method": {"name": "magnetocrystalline anisotropy, for the crystal as relaxed in r²SCAN+U (U = 1.7 eV on Mn and 1 eV on Cr)", "program": "dft"}, "notes": ["The remaining notes are on the crystal's structure and ground state.", "In our tests on oxides, the gap in r²SCAN with a U missed measured ones by 0.5 eV on average, and was about as often too wide as too narrow.", "r²SCAN+U can choose the wrong magnetic order, or give one to a crystal that really has none."], "structure": {"cell": {"a": 5.607, "b": 5.631, "c": 9.403, "beta": 125.93}, "sites": [["La", "4e", 0.258, 0.0329, 0.7506], ["Mn", "2a", 0, 0, 0], ["Cr", "2d", 0.5, 0, 0.5], ["O", "4e", 0.172, 0.014, 0.2436], ["O", "4e", 0.2611, 0.7111, 0.0392], ["O", "4e", 0.3271, 0.2201, 0.0384]], "relaxed_in": "r²SCAN+U (U = 1.7 eV on Mn and 1 eV on Cr)", "starting_structure": "a calculated one from the Materials Project"}, "ground_state": {"method": "r²SCAN+U", "program": "dft", "energy_above_hull_meV_per_atom": 26, "magnetic_order": "antiferromagnetic"}, "notes_on_the_results": {"notes": ["The anisotropy is not settled, since the spins' response to spin–orbit coupling comes out unstable. An unstable response may be the method's fault, or the calculated collinear order may be no minimum.", "The remaining notes are on the crystal's structure and ground state.", "Another structure of this formula, one from the Materials Project in space group P-1, lies 6 meV per atom below the crystal."]}, "run_times": {"this_calculation": ["r²SCAN single point with force-theorem magnetic anisotropy, stopped by an error, 3 runs (20 atoms, 64 k-points, spin-polarised): 65 s to 1.9 min each on 16 vCPUs (AMD EPYC), summing to 4.0 min."]}}